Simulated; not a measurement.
{"property": "core-level binding energies and their shifts (XPS)", "surface": "hydroxylated anatase TiO₂(001), with 4.7 terminal OH per nm²", "species": "What this step leaves on the surface.", "step": "Surface group's replacement, on hydroxylated anatase TiO₂(001), with 4.7 terminal OH per nm²: H₂S replaces a surface OH with SH, releasing H₂O", "equation": "OH* + H₂S → SH* + H₂O", "notation": "A star marks what is bound to the surface.", "molecules": ["H₂S, hydrogen sulfide", "H₂O, water"], "structure_from": "r²SCAN+rVV10 in our DFT code relaxed it, after a search with a learned potential. In that functional the step's energy is +0.46 eV, where a negative one is downhill. That doesn't show that the step occurs, and the product may have lower forms.", "series": ["Core levels after a step on several surfaces: H₂S replaces a surface OH with SH, releasing H₂O, changing the surface", "Core levels after a step on hydroxylated anatase TiO₂(001), with 4.7 terminal OH per nm²: HY replaces a surface OH with Y, releasing H₂O, changing the molecule HY"], "slab": "The slab was cut from the bulk crystal, with 4 trilayers, of which the lowest 2 are held. Split water has opened every third row of its Ti–O–Ti bridges, at places that were sought with the learned potential PET-MAD and ranked in r²SCAN+rVV10. Its back has the same ending, which is held too. Here its cell has 77 O, 36 Ti, 12 H and S in all, on 1.28 nm², which makes 0.78 of the added species per nm². The spacing of the opened rows is this cell's, and the slab leaves out the real clean face's reconstruction. One OH in six gives no hydrogen bond.", "definition": "A binding energy is the energy that takes one electron out of that atom's core shell, with the other electrons relaxed and the nuclei held, as in the main line of an X-ray photoelectron spectrum (XPS). It counts from the clean face's vacuum level, with the substrate's own lines held where they are on the clean face, as spectra are aligned in practice. A measured spectrum counts from the sample's Fermi level, and so lies several eV lower, so it's the distances between the lines here, the substrate's included, that compare with one. A shift is this line less the other, so that a positive one is a higher binding energy. Its initial-state part is the change in the depth of the shell's Kohn–Sham level without a hole, and its final-state part is the rest, which is negative where the hole is better screened. Satellites, multiplets and vibrations are left out.", "method": "Plane-wave PAW DFT in VASP 6.6.1, in r²SCAN, HSE06 and PBEsol, all on that one structure, with a cutoff of 450 eV, real-space projectors, Gaussian smearing of 0.05 eV, a shifted 2×2 mesh, and the Coulomb kernel cut off across the vacuum. The PAW files are O, Ti_sv, H and S_GW. Each energy is the difference of two self-consistent total energies, with and without the hole (ΔSCF). The hole is spherical and has no spin, and the rest of the core is frozen. The runs have no spin. The electron leaves the slab. Our own classical correction turns the thin slab, with a hole in every cell, into a thick solid with one hole. It treats the hole as a charge in a layered dielectric (after Komsa and Pasquarello, Phys. Rev. Lett. 110, 095505, 2013), whose permittivity is the slab's own answer to a field in r²SCAN. With a hole the bands' fillings are held, with few or no empty bands, so VASP's warnings of too few bands and of their order are expected. The energy is minimised until a step gains under 3 meV, or for at most 16 steps (twice, if those still gain over 30), in PBEsol from the ground state's orbitals, and then in each other functional from the last one's. That aims at the state which grows out of the ground state, though where the hole pulls an empty level down, electrons can drift into it. HSE06 took one point of that mesh, plus r²SCAN's change from there to the whole mesh. Charges are Bader's, from critic2, and count the hole's own. They're only a rough guide to a shift, since a hole makes its atom's basin swell, and the border between two atoms of one element moves easily. So a species' gain of Bader electrons overstates what the hole draws from the slab, most of all where its atom is bonded to the surface. A bond here is a distance within about 0.4 Å of the sum of two covalent radii.", "scale": "The calculation gives only differences, so each functional is made to match one measured line of each element, which no shift depends on: S 2p3/2 at 170.2 eV in H2S gas (as given by Jolly, 1980); Ti 2p3/2 at 453.8 eV from the Fermi level in titanium (as given by the X-Ray Data Booklet), with HSE06 made to match r²SCAN on TiCl4 gas instead; O 1s at 539.9 eV in H2O gas (as given by Ozaki et al., 2016). ", "known_errors": "Our lab check was on OH, water and small molecules on oxides, half of them on TiO₂. r²SCAN missed 14 measured shifts between two lines of one element in one sample by 0.30 eV on average, or 11% of their mean size (HSE06 by 0.31 eV and PBEsol by 0.29 eV), and by 1.1 at most, and had the right sign in 14 of the 14 of 0.2 eV or more. It missed 4 distances between lines of unlike elements by 0.34 eV on average, or 0.16% (HSE06 by 0.26 eV and PBEsol by 0.53 eV), and by 0.5 at most. That met our own marks. It had no case like this one, with such a species on this sort of substrate, so these values' errors may be larger. A transition metal's own line in a compound is less sure: r²SCAN missed 6 measured shifts of Ti, Cr, Fe and Co between gases by 0.45 eV on average, or 18% (HSE06 by 0.30 eV). The scale of Ti is set in a metallic crystal, and carries over to other materials less well. On such scales r²SCAN's binding energies of gases were off from measurements by -0.1 to +0.1 eV for Sn, -1.2 to -0.3 eV for Ti, -1.1 to -0.3 eV for Cr, +0.3 to +0.4 eV for Fe and +0.2 to +0.9 eV for Co (at most 0.3%), and no other element was tested. A distance between such a line and another element's has that error too, and shifts between like compounds should be surer. On the molecules by which we chose the PAW files, r²SCAN's shifts differed on average from those of all-electron PySCF, whose whole core relaxes, by 0.29 eV for S (6%; 6 molecules; 0.05 eV in the final-state part alone), 0.09 eV for Ti (3%; 3 molecules; 0.10 eV in the final-state part alone) and 0.03 eV for O (2%; 8 molecules; 0.05 eV in the final-state part alone). In tests on a few insulators and semiconductors, a line moved by 0.03 eV on average and 0.16 at most with the holes twice as far apart, at the same coverage (21 holes, in PBEsol); by 0.03 eV on average and 0.10 at most with a thicker slab (9 holes, in PBEsol); by 0.01 eV on average and 0.08 at most with a finer k-mesh (15 holes, in PBEsol); by 0.03 eV on average and 0.13 at most with a cutoff of 600 eV and exact projectors (9 holes, in r²SCAN). Between our thin slabs of one compound, the distance of the substrate's own lines from each other varies by up to about 0.4 eV (0.7 in SrTiO₃). No shift of a surface species from a free molecule was checked against measurements, and such a one also has the error of the face's vacuum level. The lines are for this coverage, and include the field of the species in the other cells. In three PBEsol tests outside metals, a quarter of the coverage moved a line by 0.14 to 0.37 eV, or 14 to 27% of the species' change to the vacuum level. A line also depends on its structure: bonds 0.02 Å shorter moved one molecule's Hf 4f by 0.22 eV.", "substrate": {"about": "Its own lines are of a hole on one atom near the clean slab's middle, which is only 5 Å under its outermost atoms, moved by their initial-state shifts to the mean of that element's atoms there.", "binding_energy_eV": {"Ti 2p3/2": {"r²SCAN": 463.5, "HSE06": 463.84, "PBEsol": 463.03}, "O 1s": {"r²SCAN": 535.65, "HSE06": 535.76, "PBEsol": 535.69}}, "standard_deviation_of_those_atoms'_levels_in_r²SCAN_eV": {"Ti": 0.06, "O": 0.12}, "electronic_permittivity_in_the_slab's_middle_in_r²SCAN": 5.6, "change_of_the_vacuum_level_from_the_clean_face's_in_r²SCAN_eV": 0.24}, "lines": [{"line": "S 2p3/2", "atom": "S1", "which_is": "S in SH, bonded to H, and to Ti of the surface", "atoms_like_it_with_itself": 1, "bond_lengths_ang": {"H": [1.35], "surface Ti": [2.38]}, "hydrogen_bonds": ["accepted from O, 1.94 Å from the H"], "height_over_the_clean_face's_outermost_heavy_atom_ang": 0.7, "binding_energy_eV": {"r²SCAN": 167.43, "HSE06": 167.5, "PBEsol": 167.45}, "shifts": [{"from": "free H2S's S bonded to 2 H", "eV": {"r²SCAN": -2.77, "HSE06": -2.7, "PBEsol": -2.75}, "initial-state_part_in_r²SCAN_eV": -0.12, "final-state_part_in_r²SCAN_eV": -2.65}], "in_r²SCAN": {"bader_charge_without_and_with_the_hole_e": [-0.44, -0.27], "species'_gain_of_bader_electrons_with_the_hole": 0.4, "correction_for_the_hole's_images_already_included_eV": 2.53}}, {"line": "Ti 2p3/2", "atom": "Ti2", "which_is": "surface Ti bonded to 4 O, and to S of the species", "atoms_like_it_with_itself": 1, "bond_lengths_ang": {"O": [1.75, 1.93, 1.96, 2.01], "species S": [2.38]}, "height_over_the_clean_face's_outermost_heavy_atom_ang": -1.5, "binding_energy_eV": {"r²SCAN": 463.01, "HSE06": 463.16, "PBEsol": 462.61}, "shifts": [{"from": "the substrate's own line", "eV": {"r²SCAN": -0.49, "HSE06": -0.68, "PBEsol": -0.42}, "initial-state_part_in_r²SCAN_eV": -0.56, "final-state_part_in_r²SCAN_eV": 0.07}], "in_r²SCAN": {"bader_charge_without_and_with_the_hole_e": [2.19, 1.95], "correction_for_the_hole's_images_already_included_eV": 2.35}}], "agreement_of_the_functionals": {"shifts_whose_sign_they_agree_on": 2, "shifts_whose_sign_they_disagree_on": 0, "their_mean_span": "0.16 eV, or 10% of the shifts' mean size"}, "clean_face's_top_atoms'_binding_energies_in_r²SCAN_eV": ["Ti bonded to 5 O, 1.7 Å deep: 463.21"], "structure": {"about": "In Å, with z along the outward normal. The atoms with lines are numbered, and the rest of the species and the slab's nearest atoms follow.", "cell_ang": [[11.325, 0.0, 0.0], [0.0, 11.325, 0.0], [0.0, 0.0, 23.0]], "atoms": ["S1 0.00 0.00 0.00", "Ti2 0.30 0.90 -2.18", "H 1.27 0.27 0.36", "O 0.34 2.58 -1.68", "O 2.16 0.54 -2.55", "H 0.38 -1.83 -0.51", "O -1.58 0.56 -2.56", "O 0.30 0.49 -4.15", "O 0.71 -2.71 -0.87", "Ti 2.19 0.41 -4.58", "Ti -1.58 0.43 -4.59", "O 4.30 -0.14 -0.71", "H 4.13 -1.13 -0.69", "Ti 0.32 4.27 -2.39", "H 2.72 -2.63 -0.67"]}, "run_times": ["the ground state of a slab in VASP, in PBEsol and then r²SCAN, with its answer to a field (126 atoms): 1,588 s on 16 vCPUs (AMD EPYC).", "the ground state of a slab in VASP, in PBEsol and then r²SCAN and then HSE06 (126 atoms): 3,404 s on 16 vCPUs (AMD EPYC).", "a core hole of a slab in VASP, in PBEsol and then r²SCAN, 2 runs (126 atoms): 771 to 907 s each on 16 vCPUs (AMD EPYC).", "a core hole of a slab in VASP, in PBEsol and then r²SCAN and then HSE06, 2 runs (126 atoms): 2,018 to 3,973 s each on 16 vCPUs (AMD EPYC, Intel Xeon)."]}